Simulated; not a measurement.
{"formula": "ZnWO3F2", "space_group": "Cmcm", "property": "point defect", "of": {"defect": "N on O's site", "site": ["O", "8f", 0, 0.157, 0.11]}, "method": {"name": "r²SCAN supercell at one k-point, searched from several starting structures in PBEsol, corrected for its size, and set against HSE06's band edges", "program": "VASP 6.6.1, with our DFT code for the band edges and the permittivity, and pydefect 0.10.1 for the correction", "known_error": "Twenty-four acceptors' levels were 0.26 eV from measured ones on average, and mostly too deep; formation energies were 0.5 eV off for Schottky and Frenkel pairs, nearly all in halides, and a like calculation of neutral oxygen vacancies was 0.8 eV off."}, "notes": ["The band edges are HSE06's, by our DFT code, 5.0 eV apart. Aligned by the mean electrostatic potential, HSE06's valence-band top lies 0.82 eV below r²SCAN's, and its conduction-band bottom 0.42 eV above r²SCAN's, whose gap is 3.81 eV with the supercell's settings. These values leave out spin–orbit coupling, which narrows the ground state's gap by 0.03 eV. Unless it is said below, a deep level stays put while those edges move, so its depth changes by that edge's shift.", "Only the nearest neighbours are listed, so longer bonds may be left out.", "The remaining notes are on the crystal's structure and ground state.", "In a wide-gap oxide of Ti, V, Nb, Ta, Mo or W, the gap in r²SCAN is typically 0 to 15% below the measured edge of absorption, by our tests."], "caution": "Some of these results are doubtful; see the notes after them.", "structure": {"cell": {"a": 3.655, "b": 10.042, "c": 9.627}, "sites": [["Zn", "4a", 0, 0, 0], ["W", "4c", 0, 0.2686, 0.25], ["O", "4c", 0, 0.8136, 0.25], ["O", "8f", 0, 0.157, 0.11], ["F", "8f", 0, 0.4296, 0.1095]], "relaxed_in": "r²SCAN", "starting_structure": "a calculated one from the Open Quantum Materials Database"}, "values": {"stable_charges": null, "transition_levels": null, "formation_energy_with_fermi_level_at_valence_band_top_eV": null, "formation_energy_with_fermi_level_in_mid_gap_eV": null}, "ground_state": {"method": "r²SCAN", "program": "our DFT code", "energy_above_hull_meV_per_atom": 14, "magnetic_order": "none"}, "notes_on_the_results": {"notes": ["Charges from +3 to −1 were calculated, in a supercell of 70 atoms whose images lie 9.6 Å apart. There, at one mean-value k-point, away from Γ, VASP relaxed 18 defect structures with PBEsol, and then, with r²SCAN, the best at each charge that the defect held. A relaxation stops, often at its first step in the second functional, once it is predicted to gain under 4 meV more in the first or 8 meV in the second, and that gain is counted. One that runs out of steps may have up to 50 meV left. The size correction (after Kumagai and Oba) uses a static permittivity of 9 to 62 by axis. Of two sites it is on the one that is lowest at a charge of −1, by 0.05 eV in PBEsol. Its other charges were started only there, and on another site its levels may differ.", "The defect's levels aren't settled, since at a charge of +3 the whole cell rearranged. Started from the same rearrangement, the perfect supercell gains nothing that matters in PBEsol, so the rearrangement is the defect's own, and reaches too far for this cell.", "The study goes on without counting those runs of the defect, so none of the numbers below is settled. That leaves no calculated state at a charge of +3, though one there may be stable. It may lie far lower, so any formation energy below may be far too high, and any charge beyond those that were calculated is a guess. As the Fermi level rises through the gap, the defect's charge goes from +2 to −1. (+2/−1) lies 2.54 eV above the valence-band top and 2.50 eV below the conduction-band bottom. It takes more than one electron at once (negative U), and there the charge +1 lies 0.68 eV higher and 0 lies 0.08 eV higher with its hole self-trapped (and its self-interaction taken out). A missing state could only deepen the acceptor level.", "At a charge of −1, it has 1 W at 1.72 Å and 1 Zn at 1.83 Å, where O had 1 W at 1.75 Å and 1 Zn at 1.90 Å. At a charge of +2, with one unpaired electron and 88% of the atoms' spin on one N and one O, it has 1 O at 1.33 Å and 1 Zn at 1.93 Å, where O had 1 W at 1.75 Å and 1 Zn at 1.90 Å (of which 1 W is now 2.04 Å away), and one F atom has moved 1.9 Å towards the defect's site.", "Formation energy, not settled: 3.19 eV with the Fermi level in mid-gap (−1.84 eV at the valence-band top and 0.74 eV at the conduction-band bottom), under the conditions of growth that favour the defect most, with chemical potentials, counted from the elements at 0 K, of −1.03 eV for N and −2.29 eV for O, in equilibrium with N₂ gas at 1000 K and 1 bar, solid WO₃ from the Materials Project and solid W₉O₂₆ (structure by analogy). Where the energy is below zero, the defect would form until it had moved the Fermi level. These energies put the crystal 14 meV per atom above its competing phases of other formulas, which is within the functional's error, so it is taken as level with them, which narrows the chemical potentials' range or fixes them.", "At a charge of 0 the defect can capture an electron from the conduction-band bottom, which frees 2.58 eV. Its luminescence isn't settled, since its levels aren't, so these numbers are only for information. The atoms then move, by 3.0 amu^½ Å in mass-weighted distance, and give 1.19 eV to phonons, so the emission peaks at 1.38 eV. Of that relaxation, 0.47 eV is the correction for the cell's size, mostly for the ions' polarisation beyond it. The motion and its forces are only those within the cell. By the forces that set off that motion, the phonons' mean energy is 66 meV, and so the Huang–Rhys factor is 18. That makes the band 0.66 eV wide at half its height in the cold, and 0.71 eV at 300 K. The two states' parabolas cross 0.40 eV up, which is the classical barrier to capture without light. Any error in HSE06's gap passes into these energies. This capture is at the level (0/−1), 2.46 eV above the valence-band top and 2.58 eV below the conduction-band bottom. That isn't among the levels above, since the state at a charge of 0 misses being stable by 0.08 eV where it comes nearest. In that state the hole traps itself. 46% of its orbital is on one N, with 33% on one O and 10% on one W nearby. The N's bond to W, of 1.72 Å, lengthens by 0.06 Å, and its bond to Zn, of 1.83 Å, lengthens by 0.03 Å. At one O, the angle between its two bonds opens from 151° to 166°.", "At a charge of +3 at least one starting structure didn't settle, or rearranged the whole cell, and is left out.", "These further numbers aren't settled. A state at a charge of +3 isn't counted, since the whole cell rearranged. If it is counted, then by r²SCAN's own states, at +3, +2, +1, 0 and −1, without the trapped one, (+3/+2) lies 1.34 eV above the valence-band top.", "The remaining notes are on the crystal's structure and ground state.", "The crystal's relaxation began in space group P2_1/m with 14 atoms in the primitive cell, and ended within 0.03 Å of the higher symmetry of space group Cmcm."]}, "run_times": {"this_property": ["Our DFT code, r²SCAN single point, 2 runs (14 atoms): 8 s (60 k-points) and 16 s (234 k-points) on 4 vCPUs (AMD EPYC).", "Our DFT code, HSE06 single point with band energies (14 atoms, 30 k-points, bands at 7 k-points): 61 s on 16 vCPUs (AMD EPYC).", "Our DFT code, r²SCAN single point with band energies (14 atoms, 108 k-points, bands at 4 k-points): 12 s on 4 vCPUs (AMD EPYC).", "Our DFT code, r²SCAN DFPT Γ-point phonons, permittivity and Born charges with their ground state (14 atoms, 60 k-points, further k-points of its own for the field's response): 36 s on 16 vCPUs (AMD EPYC).", "pydefect, finite-size charge corrections, 26 runs: 2 to 3 s each on 4 vCPUs, summing to 59 s.", "Its runs, timed or not, include those on the perfect crystal, and any on an element, but not those behind its hull of competing phases."]}}